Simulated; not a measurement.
{"formula": "Ba3MgNb2O9", "space_group": "P-3m1", "property": "the electronic and static permittivities, Born charges and optical vibrations at Γ", "method": {"name": "the dielectric response, starting from the crystal as relaxed in r²SCANh", "program": "our DFT code", "run_in": "r²SCANh", "by_quantity": ["birefringence: r²SCANh, of the electrons alone, at long wavelengths; in size", "refractive index: r²SCANh, of the electrons alone, at long wavelengths"], "in_general": "Perturbation theory gives the electronic permittivity and, except in most magnets, the Born charges. Where it can't take the ground state's functional, another stands in. Harmonic vibrations give the ions' part. Against measurements, r²SCAN's electronic permittivity was typically 5% off (HSE06's 2%), at worst 31% high or 66% low, and the top frequency 3%. Across 120 crystals, r²SCAN's static permittivity was typically 4% off below 20, and 21% above. Our DFT code gives the electrons' response and force constants. A repeat uses VASP. Our own scripts take slopes where runs give only forces or Berry phases, impose symmetry and sum rules, find the modes, and apply Gonze and Lee's formulas.", "caveats": ["Our DFT code calculated the response to a field and the vibrations at Γ by perturbation theory in r²SCANh, for the relaxed crystal. The force constants come from a coarser k-mesh than usual, and are corrected by the change that r²SCAN shows between the two. The field's k-mesh was a little too coarse. So the response is corrected by two thirds of the change that r²SCAN shows from that mesh to a converged one, since HSE06's electronic permittivity changed by about that share in our tests.", "Those differ slightly, which adds to the error of any difference between the runs, and can by itself fail a check."]}, "structure": {"cell": {"a": 5.772, "c": 7.084}, "sites": [["Ba", "1a", 0, 0, 0], ["Ba", "2d", "1/3", "2/3", 0.3332], ["Mg", "1b", 0, 0, 0.5], ["Nb", "2d", "1/3", "2/3", 0.8212], ["O", "3e", 0.5, 0, 0], ["O", "6i", 0.1721, 0.8279, 0.6748]], "relaxed_in": "r²SCANh", "starting_structure": "a measured one from the Crystallography Open Database"}, "values": {"electronic_permittivity": 4.29, "static_permittivity": 37.4, "refractive_index": 2.072, "birefringence": 0.03, "lowest_optical_vibration_at_Γ_in_cm⁻¹": 101, "highest_vibration_at_Γ_without_the_longitudinal_shift_in_cm⁻¹": 802, "highest_vibration_at_Γ_with_the_longitudinal_shift_in_cm⁻¹": 805}, "notes_on_the_results": {"notes": ["Our DFT code calculated the response to a field and the vibrations at Γ by perturbation theory in r²SCANh, for the relaxed crystal. The force constants come from a coarser k-mesh than usual, and are corrected by the change that r²SCAN shows between the two. The field's k-mesh was a little too coarse. So the response is corrected by two thirds of the change that r²SCAN shows from that mesh to a converged one, since HSE06's electronic permittivity changed by about that share in our tests. Uncorrected, its mean is 4.27.", "Electronic permittivity ε∞, with the ions held: 4.33 in the plane of a and b and 4.21 along c, with a mean of 4.29. Well below the gap and above the vibrations, the mean gives a refractive index of 2.072, and the birefringence is 0.030, with the lower index for a field along c.", "Born charges in e, as means over directions: Ba1 +2.71 (principal values +2.05, +3.04 and +3.04), Ba2 +2.76 (principal values +2.61, +2.61 and +3.07), Mg +2.84, Nb +6.53, O1 −2.93 (principal values −5.10, −1.88 and −1.82), O2 −2.56 (principal values −3.67, −2.01 and −2.00).", "Static permittivity, with the ions free and the cell held: 43.2 in the plane of a and b and 25.9 along c, with a mean of 37.4. Of the 33.1 that the ions add to the mean, 10.9 comes from the vibration at 142 cm⁻¹ (kinetic energy 44% O, 42% Ba and 13% Nb), 10.7 from that at 201 cm⁻¹ (58% O and 38% Nb) and 3.42 from that at 277 cm⁻¹ (44% Mg, 38% O and 17% Nb). The lowest vibration that adds 0.1 or more is at 101 cm⁻¹ (95% Ba), and adds 0.63. The polar vibrations' mean frequency, weighted by what each adds and taken over inverse squares, is 170 cm⁻¹.", "Optical vibrations at Γ, without the longitudinal shift, run from 101 to 802 cm⁻¹, and number 42. The lowest one's kinetic energy is 95% Ba, and the highest one's 99% O. With the field that a long polar wave brings, the highest frequency in any direction is 805 cm⁻¹."]}, "run_times": {"this_calculation": ["Our DFT code, r²SCANh DFPT Γ-point phonons with their ground state (15 atoms, 18 k-points): 7.3 min on 16 vCPUs (Intel Xeon).", "Our DFT code, r²SCAN DFPT Γ-point phonons with their ground state (15 atoms, 18 k-points): 29 s on 4 vCPUs (Intel Xeon).", "Our DFT code, r²SCAN DFPT Γ-point phonons with their ground state (15 atoms, 4×4×4 k-mesh): 27 s on 16 vCPUs (AMD EPYC).", "Our DFT code, r²SCANh single point (15 atoms, 18 k-points): 10 s on 16 vCPUs (AMD EPYC).", "Our DFT code, r²SCANh DFPT permittivity and Born charges with their ground state (15 atoms, 18 k-points): 99 s on 16 vCPUs (AMD EPYC).", "Our DFT code, r²SCAN DFPT permittivity and Born charges with their ground state (15 atoms, 18 k-points): 39 s on 4 vCPUs (Intel Xeon).", "Our DFT code, r²SCAN DFPT permittivity and Born charges with their ground state (15 atoms, 4×4×4 k-mesh, 4×4×4 k-mesh for the density and further k-points of its own for the field's response): 10 s on 16 vCPUs (AMD EPYC).", "Together these used 2.7 vCPU-hours."]}}